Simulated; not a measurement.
{"formula": "BaAu2SiSeS3", "space_group": "P1", "property": "electric field gradients and quadrupole couplings", "method": {"name": "r²SCAN+rVV10", "program": "dft", "known_error": "These runs use's own PAW data, which differ from the ground state's."}, "notes": ["The gradients are for atoms at rest. Vzz is the tensor's principal value of largest size. A coupling is the size of eQVzz/h, for the isotope's tabulated quadrupole moment Q (Stone, IAEA, INDC(NDS)-0833, 2021). A site's number counts its element's sites in the structure's order.", "Spin–orbit coupling is left out, which can move the gradients at and beside Au. In our tests it moved some heavy elements' by next to nothing, and Bi's in Bi₂Se₃ by over half."], "caution": "The crystal's structure or ground state is in some doubt; see the notes after the results.", "values": {"sites": {"Ba": {"Vzz_1e21_V_per_m2": -7.74, "asymmetry": 0.67, "isotope": "137Ba", "quadrupole_coupling_size_MHz": 44.2, "highest_NQR_line_MHz": 23.7}, "Au1": {"Vzz_1e21_V_per_m2": -43.0, "asymmetry": 0.03, "Vzz_axis": "towards a neighbouring S", "isotope": "197Au", "quadrupole_coupling_size_MHz": 568, "highest_NQR_line_MHz": 284}, "Au2": {"Vzz_1e21_V_per_m2": -43.0, "asymmetry": 0.05, "Vzz_axis": "along its bonds to S and Se", "isotope": "197Au", "quadrupole_coupling_size_MHz": 568, "highest_NQR_line_MHz": 284}, "Si": {"Vzz_1e21_V_per_m2": 0.64, "asymmetry": 0.58}, "Se": {"Vzz_1e21_V_per_m2": -25.5, "asymmetry": 0.6}, "S1": {"Vzz_1e21_V_per_m2": -10.8, "asymmetry": 0.77, "isotope": "33S", "quadrupole_coupling_size_MHz": 18.1, "highest_NQR_line_MHz": 9.91}, "S2": {"Vzz_1e21_V_per_m2": -10.9, "asymmetry": 0.72, "isotope": "33S", "quadrupole_coupling_size_MHz": 18.3, "highest_NQR_line_MHz": 9.92}, "S3": {"Vzz_1e21_V_per_m2": -10.7, "asymmetry": 0.74, "isotope": "33S", "quadrupole_coupling_size_MHz": 18.0, "highest_NQR_line_MHz": 9.77}}}, "structure": {"cell": {"a": 6.352, "b": 6.367, "c": 6.447, "alpha": 77.94, "beta": 60.27, "gamma": 61.08}, "sites": [["Ba", "1a", 0, 0, 0], ["Au", "1a", 0.4895, 0.3261, 0.6818], ["Au", "1a", 0.5009, 0.692, 0.3294], ["Si", "1a", 0.9874, 0.5014, 0.5129], ["Se", "1a", 0.3658, 0.4876, 0.1703], ["S", "1a", 0.0194, 0.5103, 0.827], ["S", "1a", 0.6451, 0.8274, 0.5206], ["S", "1a", 0.9611, 0.1812, 0.5011]], "relaxed_in": "r²SCAN+rVV10", "starting_structure": "a calculated one from the Open Quantum Materials Database"}, "ground_state": {"method": "r²SCAN+rVV10", "program": "dft", "energy_above_hull_meV_per_atom": 68, "magnetic_order": "none"}, "notes_on_the_results": {"notes": ["By Löwdin's projections in the DFT code, Au1's d orbitals hold 9.70 electrons, and dxy + dx²−y² − (dxz + dyz)/2 − dz² is +0.20, with z along the axis of Vzz; Au2's d orbitals hold 9.71 electrons, and dxy + dx²−y² − (dxz + dyz)/2 − dz² is +0.19, with z along the axis of Vzz. These counts move charge from anions to cations, so they compare only between sites with like neighbours, and to about 0.03 electron. A positive imbalance makes Vzz more positive, but uneven p orbitals, which aren't counted, often outweigh it.", "The gradient at Au1 and Au2 is less sure than the known error says. Those of linear gold(I) were 11 to 38% too small, and those of square-planar gold(III) up to 1.9 mm/s off, most of all where the measured one is near zero.", "The remaining notes are on the crystal's structure and ground state.", "At its size, the gap in r²SCAN+rVV10 is typically 20 to 40% too narrow, by our tests, and can be under half the real one."]}, "run_times": {"this_property": ["r²SCAN+rVV10 single point with electric field gradients (8 atoms, 6×6×6 k-mesh): 88 s on 4 vCPUs (Intel Xeon).", "r²SCAN+rVV10 single point (8 atoms, 6×6×6 k-mesh): 25 s on 16 vCPUs (AMD EPYC).", "Together these used 13 vCPU-minutes."]}}